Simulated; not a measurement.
{"formula": "CaCuRhO4", "space_group": "Imma", "property": "relaxed structure and formation energy", "method": {"name": "r²SCAN", "program": "dft", "known_error": "On oxides and halides in our tests, it missed measured formation enthalpies by 0.07 eV per atom and volumes by 1% on average. Its competing phases and elements may have used any of our builds. Put on one zero, their energies agreed within 0.13 meV per atom in nine of ten, but about one magnetic run in fifty ended in another state."}, "notes": ["A learned potential took the relaxation's first steps, and DFT finished it. No distortion of lower symmetry was looked for, except any that an order of spins or orbitals brings, so the crystal may be unstable against one.", "The hull is built from a list of measured and predicted phases of these elements, in the same method. Most of those were relaxed by a learned potential and then loosely by DFT, which in a few left the potential's cell as it was.", "In our tests the cohesive energies of 22 transition metals missed by 0.4 eV per atom on average, and a compound carries its elements' errors in proportion.", "The states at the Fermi level are averaged over about 0.1 eV.", "A label such as O1 counts that element's sites, in the structure's order.", "The formation energy is relative to fcc Ca, fcc Cu, fcc Rh and O₂ molecules.", "Our list of phases has no other structure of this formula, so none was compared.", "r²SCAN binds monovalent Cu in oxides too weakly against divalent Cu and the metal, by about 0.1 eV for each Cu atom in our test against measurement. So it makes Cu₂O unstable against CuO and Cu, though the real one is stable.", "Without a U, r²SCAN can turn an insulating oxide or halide with moments into a metal.", "The calculation leaves out spin–orbit coupling, which is strong on Rh, and can change or remove the moments, and with them the order and any gap.", "r²SCAN can give a metal moments that are too large, or that the real one lacks, and can choose the wrong order."], "values": {"formation_energy_eV_per_atom": -1.484, "energy_above_hull_meV_per_atom": 106, "cohesive_energy_eV_per_atom": 4.74, "band_gap_eV": 0.0, "states_at_fermi_level_per_eV_per_atom": 0.34, "unenhanced_sommerfeld_coefficient_mJ_per_K2_per_mol_of_atoms": 0.81, "density_g_per_cm3": 5.26, "volume_Å3_per_atom": 12.19, "magnetic_order": "ferrimagnetic", "kind_of_order_is_decided_in_this_method": true, "net_moment_μB_per_formula_unit": 0.0, "dimensions_of_bonding": 3, "is_polar": false, "nearest_neighbours_Å": {"Cu–O": 1.94, "Rh–O": 1.99, "Ca–O": 2.18}, "neighbours": {"Ca": "6 O (2 at 2.18, 2 at 2.22 and 2 at 2.74 Å)", "Cu": "6 O (4 at 1.94 and 2 at 2.55 Å)", "Rh": "6 O (2 at 1.99 and 4 at 2.04 Å) [RhO₆ octahedron, angles 72 to 108°]", "O1": "2 Cu at 1.94 Å, 1 Rh at 1.99 Å and 1 Ca at 2.22 Å", "O2": "2 Rh at 2.04 Å, 2 Ca at 2.18 and 2.74 Å and 1 Cu at 2.55 Å"}, "shortest_distances_of_other_pairs_Å": {"Cu–Cu": 3.03, "Cu–Rh": 3.11, "Rh–Rh": 3.23, "Ca–Rh": 3.24, "Ca–Ca": 3.28, "Ca–Cu": 3.62}, "lowest_mixture_of_other_formulas": [{"formula": "CaRhO3", "space_group": "Cmcm", "share_of_atoms": 0.714, "formation_energy_eV_per_atom": -1.919, "structure_is_from": "the Materials Project"}, {"formula": "CuO", "space_group": "C2/c", "share_of_atoms": 0.286, "formation_energy_eV_per_atom": -0.771, "structure_is_from": "the Materials Project"}], "energy_above_that_mixture_meV_per_atom": 106}, "structure": {"cell": {"a": 6.063, "b": 6.454, "c": 8.726}, "sites": [["Ca", "4e", 0, 0.25, 0.6777], ["Cu", "4c", 0.25, 0.25, 0.25], ["Rh", "4a", 0, 0, 0], ["O", "8h", 0, 0.0664, 0.2223], ["O", "8i", 0.1989, 0.25, 0.9598]], "relaxed_in": "r²SCAN", "before_relaxation": {"source": "a calculated one from the Alexandria database", "space_group": "Imma", "cell": {"a": 6.156, "b": 6.525, "c": 8.833}, "sites": [["Ca", "4e", 0, 0.25, 0.6792], ["Cu", "4c", 0.25, 0.25, 0.25], ["Rh", "4a", 0, 0, 0], ["O", "8h", 0, 0.0678, 0.2216], ["O", "8i", 0.199, 0.25, 0.9564]]}}, "notes_on_the_results": {"notes": ["Through its 6 O, Ca shares faces with 2 Rh, edges with 2 Ca, and corners with 8 Cu and 4 Rh. Through its 6 O, Cu shares edges with 2 Cu and 4 Rh, and corners with 8 Ca. Through its 6 O, Rh shares faces with 2 Ca, edges with 4 Cu and 2 Rh, and corners with 4 Ca."]}, "run_times": {"relaxation_and_ground_state": ["The learned potential PET-MAD, first guess at the structure, which DFT may not use (14 atoms): 14 s on 4 vCPUs (AMD EPYC).", "r²SCAN single point, 4 runs (14 atoms): from 11 s (192 k-points, light settings) to 18 s (192 k-points, spin-polarised, light settings) on 4 vCPUs (AMD EPYC), summing to 61 s.", "r²SCAN single point, 9 runs (spin-polarised): from 12 s (14 atoms, 192 k-points, light settings) to 35 s (28 atoms, 96 k-points, light settings) on 16 vCPUs (AMD EPYC), summing to 3.6 min.", "r²SCAN relaxation (14 atoms, 6×6×6 k-mesh, spin-polarised, 6 steps): 38 s on 16 vCPUs (AMD EPYC).", "r²SCAN single point with band energies, 3 runs (14 atoms, 8×8×8 k-mesh, spin-polarised): from 17 s (bands at 30 k-points) to 35 s (bands at 224 k-points) on 16 vCPUs (AMD EPYC), summing to 71 s.", "Together these used 91 vCPU-minutes."]}}